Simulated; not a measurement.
{"formula": "YNpO4(OH)2", "space_group": "P-1", "property": "orbital make-up of the electronic states", "method": {"name": "r²SCAN, with Löwdin's projections of the states", "program": "our DFT code", "known_error": "In our tests on 61 crystals, our DFT code and VASP agreed within 0.05 eV on a centre and 1 point on a share nine times in ten, but another choice of orbitals often changes a share by 10 to 60% of itself, and typically moves a centre by 0.1 eV, or by 0.3 for an early metal's d and 0.7 for a metal's p."}, "notes": ["Our DFT code projects the states on free atoms' orbitals, made orthogonal by Löwdin's method, and our own script averages over energy, so counts and shares are approximate.", "A shell's centre is the mean energy of the middle 80% of its filled states, over all its element's atoms, and its marks are the means around their 10% and 90% points. Its count includes its share of the bonds, so a formally empty shell has one too.", "What a shell has below the lowest energy that is counted, as in the 2s bands of N, O and F, is left out, so its count can be short.", "Energies are from the valence-band top, and states are counted down to −12 eV. A shell may have gaps between its marks, so its centre is a mean and needn't be a level. Weight in a distant band can pull a mark far out, and the centre too.", "In reality the 5f states of Np are much changed by spin–orbit coupling and by correlation, which are left out, so their figures are only a rough guide.", "The shares of the highest filled and the lowest empty state are means over any states that are degenerate with them. Those within 0.3 eV can differ, since a flatter band nearby can outweigh that state.", "The rest of the states lies in shells that aren't named, such as most elements' outer s, or in no orbital, as between the atoms. Most metals' empty p shells aren't projected on, so their neighbours' counts and shares take in part of that weight.", "The d shells of Y and Np are wide enough to take in part of the neighbours' states, so their weight in the filled states can be too high.", "The remaining notes are on the crystal's structure and ground state.", "Where empty 5f levels set the gap, that in r²SCAN can be far narrower than a hybrid functional's, and we haven't tested it against measurement.", "With spin–orbit coupling a gap in r²SCAN is usually too narrow, so it needn't be nearer the real one than the gap without."], "values": {"filled_shells": {"Y 4d": {"electrons_per_atom": 1.0, "centre_eV": -2.85, "lower_mark_eV": -4.9, "upper_mark_eV": -0.9}, "Np 6d": {"electrons_per_atom": 1.7, "centre_eV": -3.38, "lower_mark_eV": -4.8, "upper_mark_eV": -2.2}, "Np 5f": {"electrons_per_atom": 3.5, "centre_eV": -2.1, "lower_mark_eV": -3.2, "upper_mark_eV": -0.6}, "O 2p": {"electrons_per_atom": 4.6, "centre_eV": -2.34, "lower_mark_eV": -4.7, "upper_mark_eV": -0.6}, "H 1s": {"electrons_per_atom": 0.3, "centre_eV": -5.32, "lower_mark_eV": -5.7, "upper_mark_eV": -4.2}}, "shares_within_0.3_eV_of_the_valence_band_top_percent": {"O 2p": 87, "Np 5f": 7, "Y 4d": 1, "the rest": 5}, "shares_within_0.3_eV_of_the_conduction_band_bottom_percent": {"Np 5f": 99}, "shares_of_the_highest_filled_state_percent": {"O 2p": 87, "Np 5f": 7, "Y 4d": 1, "the rest": 5}, "shares_of_the_lowest_empty_state_percent": {"Np 5f": 100}}, "structure": {"cell": {"a": 5.108, "b": 5.291, "c": 5.906, "alpha": 63.22, "beta": 67.24, "gamma": 63.58}, "sites": [["Y", "1a", 0, 0, 0], ["Np", "1h", 0.5, 0.5, 0.5], ["O", "2i", 0.0764, 0.7502, 0.7461], ["O", "2i", 0.2762, 0.5763, 0.2701], ["O", "2i", 0.4037, 0.1428, 0.721], ["H", "2i", 0.1009, 0.2575, 0.2708]], "relaxed_in": "r²SCAN", "starting_structure": "a calculated one from the Alexandria database"}, "ground_state": {"method": "r²SCAN", "program": "our DFT code", "energy_above_hull_meV_per_atom": 41, "magnetic_order": "none"}, "run_times": {"this_property": ["Our DFT code, r²SCAN single point with density of states (10 atoms, 180 k-points, 2,002-point k-mesh for the density of states): 17 s on 16 vCPUs (AMD EPYC)."]}}